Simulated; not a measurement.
{"formula": "LiBa4Ta3O12", "space_group": "P6_3mc", "property": "relaxed structure and ground state", "method": {"name": "r²SCAN+rVV10", "program": "dft", "spin_orbit_shift_from": {"band gap": "r²SCAN+rVV10+SOC", "formation energy": "r²SCAN+rVV10+SOC"}, "in_general": "The crystal is relaxed with density functional theory in a plane-wave PAW code, using r²SCAN+rVV10, with spin. That is r²SCAN, a meta-GGA functional, with the nonlocal rVV10 term for dispersion forces. DFT starts from a learned potential's guess (PET-MAD or PET-OMat) where that lies near the starting structure, and from the starting structure too where the guess goes far. A few collinear magnetic orders are tried wherever a moment survives, and the relaxation keeps the starting symmetry unless such an order lowers it. All this is at 0 K, for perfectly ordered crystals, without zero-point energy, spin–orbit coupling or a Hubbard U."}, "values": {"volume_Å3_per_atom": 13.77, "density_g_per_cm3": 7.79, "formation_energy_eV_per_atom": -3.317, "cohesive_energy_eV_per_atom": 6.8, "band_gap_eV": 3.69, "least_direct_gap_eV": 3.69, "formation_energy_with_spin_orbit_eV_per_atom": -3.315, "band_gap_with_spin_orbit_eV": 3.61, "magnetic_order": "none"}, "structure": {"cell": {"a": 5.777, "c": 19.058}, "sites": [["Li", "2a", 0, 0, 0.0235], ["Ba", "2a", 0, 0, 0.186], ["Ba", "2b", "1/3", "2/3", 0.0448], ["Ba", "2b", "1/3", "2/3", 0.442], ["Ba", "2b", "1/3", "2/3", 0.8201], ["Ta", "2a", 0, 0, 0.38], ["Ta", "2b", "1/3", "2/3", 0.25], ["Ta", "2b", "1/3", "2/3", 0.6231], ["O", "6c", 0.169, 0.831, 0.3105], ["O", "6c", 0.173, 0.827, 0.571], ["O", "6c", 0.1596, 0.8404, 0.9321], ["O", "6c", 0.499, 0.501, 0.1925]], "relaxed_in": "r²SCAN+rVV10", "starting_structure": "a measured one from the Crystallography Open Database", "before_relaxation": {"space_group": "P6_3mc", "cell": {"a": 5.802, "c": 19.085}, "sites": [["Li", "2a", 0, 0, 0], ["Ba", "2a", 0, 0, 0.1875], ["Ba", "2b", "1/3", "2/3", 0.0625], ["Ba", "2b", "1/3", "2/3", 0.4375], ["Ba", "2b", "1/3", "2/3", 0.8125], ["Ta", "2a", 0, 0, 0.375], ["Ta", "2b", "1/3", "2/3", 0.25], ["Ta", "2b", "1/3", "2/3", 0.625], ["O", "6c", 0.1667, 0.8333, 0.3125], ["O", "6c", 0.1667, 0.8333, 0.5625], ["O", "6c", 0.1667, 0.8333, 0.9375], ["O", "6c", 0.5, 0.5, 0.1875]]}}, "measured": ["The calculation began from the structure of COD 1528754 (Negas et al., Journal of Solid State Chemistry, 1973)."], "notes_on_the_results": {"notes": ["Relaxed LiBa₄Ta₃O₁₂: space group P6_3mc, 40 atoms in the primitive cell, 13.77 Å³ per atom, 7.79 g/cm³", "Neighbours: Li has 6 O (3 at 1.95 and 3 at 2.36 Å) [LiO₆ octahedron, uneven bonds, angles 72 to 100°]. Ba1 and Ba4 have 12 O at 2.75 to 2.95 Å [BaO₁₂ cuboctahedron]. Ba2 has 12 O (3 at 2.76, 6 at 2.93 and 3 at 3.27 Å) [BaO₁₂ cuboctahedron]. Ba3 has 12 O (6 at 2.90, 3 at 2.93 and 3 at 3.00 Å) [BaO₁₂ anticuboctahedron]. Ta1 and Ta3 have 6 O (3 at 1.88 to 1.89 and 3 at 2.14 to 2.15 Å) [TaO₆ octahedron, uneven bonds, angles 86 to 95°]. Ta2 has 6 O (3 at 1.99 and 3 at 2.01 Å) [TaO₆ octahedron]. O1 and O4 have 2 Ta at 1.99 to 2.15 Å (175 to 177° apart) and 4 Ba at 2.89 to 3.27 Å. O2 has 1 Ta at 1.89 Å, 1 Li at 1.95 Å and 4 Ba (1 at 2.79 and 3 at 2.93 Å). O3 has 1 Ta at 1.88 Å, 1 Li at 2.36 Å and 4 Ba (1 at 2.75, 1 at 2.76 and 2 at 2.90 Å). The shortest Li–Ta distance is 2.73 Å, Li–Ba 3.10 Å, Ba–Ta 3.45 Å and Ba–Ba 3.87 Å.", "DFT ends in this structure both from the starting structure and from a learned potential's guess.", "Formation energy: −3.317 eV per atom, from bcc Li (space group Im-3m), bcc Ba (space group Im-3m), bcc Ta (space group Im-3m) and O₂ molecules.", "Magnetism: no moments survive from a start with parallel spins.", "Band gap (r²SCAN+rVV10): 3.69 eV, direct, at Γ.", "Band gap in r²SCAN+rVV10, with spin–orbit coupling: 3.61 eV, against 3.69 eV without it. With it the gap is direct, or nearly so.", "In r²SCAN+rVV10 the coupling raises the formation energy by 0.002 eV per atom, to −3.315."]}, "run_times": {"this_calculation": ["The learned potential PET-MAD, first guess at the structure, which DFT may not use (40 atoms): 11 s on 4 vCPUs (Intel Xeon).", "r²SCAN+rVV10 single point, 3 runs (40 atoms): from 12 s (32 k-points, spin-polarised) to 15 s (98 k-points) on 16 vCPUs (AMD EPYC), summing to 41 s.", "r²SCAN+rVV10 single point (40 atoms, 16 k-points): 13 s on 4 vCPUs (AMD EPYC).", "r²SCAN+rVV10 relaxation, 2 runs (40 atoms, 7 steps): 10 s (16 k-points) and 28 s (32 k-points) on 16 vCPUs (AMD EPYC).", "r²SCAN+rVV10 single point with band energies, 2 runs (40 atoms, 32 k-points): 14 s (bands at 4 k-points) and 37 s (bands at 40 k-points) on 16 vCPUs (Intel Xeon).", "r²SCAN+rVV10+SOC single point with band energies (40 atoms, 16 k-points, bands at 7 k-points): 43 s on 16 vCPUs (AMD EPYC).", "Together these used 48 vCPU-minutes."]}}